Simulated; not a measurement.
{"material": "amorphous Sc₀.₇B₀.₃O₀.₉₁N₀.₃₉ on GaN", "family": "amorphous insulators on GaN and silicon carbide", "design": {"channel": "GaN", "host": "Sc", "guest": "B", "share": 0.3, "nitrogen": 0.3}, "what": "band alignment of amorphous Sc₀.₇B₀.₃O₀.₉₁N₀.₃₉ on GaN(0001)", "method": "The line-up is the mean of 10 stacks in r²SCAN, and the insulator's edges are the median of 6 vibrating cells in dielectric-dependent PBE0. All were quenched with the learned potential PET-MAD. The channel's edges are HSE06's, with spin–orbit coupling. The code is our DFT code, but for the channel's lattice and spin–orbit shift and the permittivity, which are VASP's. The interfaces are abrupt, with no interlayer. A stack has a gap if r²SCAN gives it over 0.3 eV at its one k-point. The others are averaged in, and the barriers are unsound if they are the majority. The optical permittivity is from r²SCAN in VASP.", "check_against_measurements": {"summary": "Barriers for holes were compared with 18 photoemission values from three groups, mostly of simple oxides on GaN. A change of insulator within one group's values was 0.63 eV off, against 1.03 eV for predicting no change, but among the metal oxides alone it was hardly better than predicting no change. Barriers for electrons failed the same check (1.6 eV off, no better than no change), and oxynitrides, the interface's own dipole and the other properties are unchecked.", "properties": {"barrier for holes": {"bar": "missed, with an error in a change of 0.63 eV, where 0.5 was allowed and predicting no change gives 1.03", "least_change_taken_as_resolved": "0.65 eV"}}, "failed": {"barrier for electrons": "an error in a change of 1.63 eV, against a bar of 0.50 and 1.60 for predicting no change"}}, "known_limit": "Against 12 measured cases on GaN and SiC, ten of this method's conduction edges were within about 0.8 eV, as often high as low. MgO's was about 3 eV too low, and that of an oxide of Al and Ti 1.5 eV too high. So a change in the barrier for electrons between insulators was no better than predicting none.", "caveats": ["By our own rule, a cell is partly crystallised if its cations' strongest Bragg peak is over half a perfect crystal's. Glassy ones have 0.15 to 0.4 of it, and some lie between.", "The hybrid's gaps of these glasses can miss those of real films by about 2 eV either way. Silica's is 9.9 eV against a measured 8.9 (Afanas'ev and Stesmans, 2000), and MgO's barriers on GaN are 2.3 eV for holes and 0.1 for electrons, against a measured 1.2 and 2.8 (Supardan and colleagues, 2019)."], "percent_of_stacks_with_a_gap": 100.0, "channel_gap_ev": 3.154, "values": {"electron_barrier_ev": 1.813, "hole_barrier_ev": -0.051, "insulator_gap_ev": 4.916, "density_g_cm3": 3.156, "optical_permittivity": 4.206}, "standard_errors_of_sampling": {"electron_barrier_ev": 0.115, "hole_barrier_ev": 0.129, "insulator_gap_ev": 0.111, "density_g_cm3": 0.061, "optical_permittivity": 0.094}, "partly_crystallised_but_counted_with_the_rest": {"stacks": "0 of 10", "cells_of_the_glass": "0 of 6"}, "definitions": "The barrier for holes is the channel's valence edge less the insulator's, and that for electrons is the insulator's conduction edge less the channel's. By our own rule, the glass's valence edge passes over one filled level for every 20 anions, which in oxides usually puts it 0.2 to 0.7 eV under the highest, and with nitrogen can put it further. Its conduction edge passes over up to as many empty levels that are spread over fewer than ten atoms.", "run_times": ["r²SCAN and HSE06 on the channel's crystal in our DFT code (4 atoms): 11 s on 16 vCPUs (Intel Xeon).", "melt, quench and vibrations of the glass with PET-MAD, 6 runs (115 atoms): 2,608 to 4,365 s each on 4 vCPUs (AMD EPYC).", "r²SCAN relaxation of the glass in our DFT code, 6 runs (115 atoms): 144 to 782 s each on 16 vCPUs (AMD EPYC, Intel Xeon).", "levels of the glass in our DFT code, once with HSE06 and twice with dielectric-dependent PBE0, 6 runs (115 atoms): 249 to 501 s each on 16 vCPUs (AMD EPYC, Intel Xeon).", "melt and quench of the insulator on the channel with PET-MAD, 10 runs (298 atoms): 774 to 1,953 s each on 16 vCPUs (AMD EPYC, Intel Xeon).", "r²SCAN relaxation of the stack in our DFT code, 10 runs (388 atoms): 407 to 899 s each on 16 vCPUs (AMD EPYC, Intel Xeon)."]}